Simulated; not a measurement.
{"formula": "Sr2Pd3AuBi4", "space_group": "P-4m2", "property": "plasma frequency and Fermi velocity", "method": {"name": "r²SCAN+rVV10", "program": "The DFT code and BoltzTraP2 26.3.1", "known_error": "In our tests on 28 metals, its plasma frequencies missed the measured ones by 13% in the median and were mostly too high, most of all in the magnets Fe and FeSn, at 1.7 and 2.6 times the measured."}, "notes": ["BoltzTraP2 interpolated the bands from 544 irreducible k-points. The sums over the Fermi surface are at 300 K, without spin–orbit coupling. The plasma frequency is Drude's, unscreened. All electrons are taken to have one mean free path λ, which isn't calculated. Correlations that make electrons heavier are left out."], "structure": {"cell": {"a": 4.827, "c": 11.018}, "sites": [["Sr", "2g", 0, 0.5, 0.2367], ["Pd", "1a", 0, 0, 0], ["Pd", "2g", 0, 0.5, 0.6247], ["Au", "1b", 0.5, 0.5, 0], ["Bi", "1c", 0.5, 0.5, 0.5], ["Bi", "1d", 0, 0, 0.5], ["Bi", "2g", 0, 0.5, 0.8675]], "relaxed_in": "r²SCAN+rVV10", "starting_structure": "a calculated one from the Alexandria database"}, "values": {"plasma_frequency_eV": 3.96, "rms_fermi_velocity_1e5_m_per_s": 6.16, "resistivity_times_mean_free_path_1e-16_ohm_m2": 20.2, "lowest_plasma_frequency_eV": 3.04, "highest_plasma_frequency_eV": 4.35, "resistivity_times_mean_free_path_along_best_axis_1e-16_ohm_m2": 17.1, "resistivity_times_mean_free_path_along_worst_axis_1e-16_ohm_m2": 31.4}, "ground_state": {"method": "r²SCAN+rVV10", "program": "dft", "energy_above_hull_meV_per_atom": 41, "magnetic_order": "none"}, "notes_on_the_results": {"notes": ["The plasma frequency is 4.35 eV in the ab plane and 3.04 along c, with a root mean square of 3.96. On their own k-mesh, these sums have 0.41 states per eV and atom at the Fermi level.", "The resistivity times λ is 17.1 × 10⁻¹⁶ Ω m² in the ab plane and 31.4 along c, with a harmonic mean of 20.2."]}, "run_times": {"this_property": ["r²SCAN+rVV10 single point with band energies, 7 runs (10 atoms, 192 k-points): from 10 s (bands at 40 k-points) to 49 s (bands at 320 k-points) on 16 vCPUs (AMD EPYC), summing to 3.7 min.", "BoltzTraP2, band interpolation and Boltzmann transport, 4 runs (10 atoms, 5 bands): from 4 s (40 irreducible k-points) to 6 s (544 irreducible k-points) on 4 vCPUs (AMD EPYC), summing to 19 s.", "Together these used 60 vCPU-minutes."]}}